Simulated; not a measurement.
{"formula": "TiPt3Al", "space_group": "C2/c", "property": "orbital make-up of the electronic states", "method": {"name": "r²SCAN, with Löwdin's projections of the states", "program": "our DFT code", "known_error": "In our tests on 61 crystals, our DFT code and VASP agreed within 0.05 eV on a centre and 1 point on a share nine times in ten, but another choice of orbitals often changes a share by 10 to 60% of itself, and typically moves a centre by 0.1 eV, or by 0.3 for an early metal's d and 0.7 for a metal's p."}, "notes": ["Our DFT code projects the states on free atoms' orbitals, made orthogonal by Löwdin's method, and our own script averages over energy, so counts and shares are approximate.", "A shell's centre is the mean energy of the middle 80% of its filled states, over all its element's atoms, and its marks are the means around their 10% and 90% points. Its count includes its share of the bonds, so a formally empty shell has one too.", "Energies are from the Fermi level, and states are counted down to −12 eV, or −17 for Ti 3d and Al 3p. A shell may have gaps between its marks, so its centre is a mean and needn't be a level. Weight in a distant band can pull a mark far out, and the centre too.", "Densities of states are of both spins, and are converged to about 5%, except beside narrow peaks and in dips. Those at the Fermi level are averaged over about 0.1 eV, so beside a steep edge they take in its tail.", "The rest of the states lies in shells that aren't named, such as most elements' outer s, or in no orbital, as between the atoms. Most metals' empty p shells aren't projected on, so their neighbours' counts and shares take in part of that weight.", "These states are calculated without spin–orbit coupling, which would split Pt 5d."], "structure": {"cell": {"a": 4.6, "b": 14.582, "c": 4.595, "beta": 103.55}, "sites": [["Ti", "4e", 0, 0.1449, 0.25], ["Pt", "4e", 0, 0.56, 0.25], ["Pt", "4e", 0, 0.7505, 0.25], ["Pt", "4e", 0, 0.943, 0.25], ["Al", "4e", 0, 0.3573, 0.25]], "relaxed_in": "r²SCAN", "starting_structure": "a calculated one from the Alexandria database"}, "values": {"filled_shells": {"Ti 3d": {"electrons_per_atom": 2.8, "centre_eV": -2.88, "lower_mark_eV": -6.1, "upper_mark_eV": -0.4}, "Pt 5d": {"electrons_per_atom": 9.0, "centre_eV": -3.96, "lower_mark_eV": -6.1, "upper_mark_eV": -1.7}, "Al 3p": {"electrons_per_atom": 2.4, "centre_eV": -4.41, "lower_mark_eV": -7.4, "upper_mark_eV": -0.9}}, "states_at_the_fermi_level_per_eV_per_atom": 0.37, "mean_states_per_eV_per_atom_in_ranges_from_the_fermi_level": {"−1.5 to 0 eV": 0.49, "−0.3 to 0 eV": 0.37, "0 to 0.3 eV": 0.36, "0 to 1.5 eV": 0.69}, "shares_at_the_fermi_level_percent": {"Ti 3d": 41, "Pt 5d": 34, "Al 3p": 12, "the rest": 14}, "states_at_the_fermi_level_per_eV_per_atom_of_its_element": {"Ti 3d": 0.75, "Pt 5d": 0.21, "Al 3p": 0.22}}, "ground_state": {"method": "r²SCAN", "program": "our DFT code", "energy_above_hull_meV_per_atom": 38, "magnetic_order": "none"}, "notes_on_the_results": {"notes": ["Within 1.5 eV of the Fermi level the density of states, per eV and atom and averaged over about 0.1 eV, is highest (1.25) at +1.35 eV. Within 1.5 eV of the Fermi level it is lowest (0.30) at +0.50 eV."]}, "run_times": {"this_property": ["Our DFT code, r²SCAN single point with density of states (10 atoms, 8×8×8 k-mesh, 15×15×15 k-mesh for the density of states): 54 s on 16 vCPUs (AMD EPYC)."]}}